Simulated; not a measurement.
{"formula": "SrHf2F11", "space_group": "Ibam", "property": "magnetic ground state among collinear orders", "method": {"name": "r²SCAN", "program": "dft", "known_error": "On oxides and halides that come out as metals without a U in our tests, it told rightly whether a magnet has a net moment or is an antiferromagnet in 25 of 44, and gave moments to 32 of 38 that have no magnetic order. Its competing phases and elements may have used any of our builds. Put on one zero, their energies agreed within 0.13 meV per atom in nine of ten, but about one magnetic run in fifty ended in another state."}, "notes": ["The moments are spins alone, and a site's is that within a sphere whose radius is about 0.4 of its atom's shortest bond.", "A label such as F1 counts that element's sites, in the structure's order.", "The values with spin–orbit coupling rest on a further run, with no atom moved and the spins started along c. All the others leave it out.", "r²SCAN can give a metal moments that are too large, or that the real one lacks, and can choose the wrong order."], "caution": "Some of these results are doubtful; see the notes after them.", "structure": {"cell": {"a": 7.792, "b": 10.262, "c": 11.291}, "sites": [["Sr", "4a", 0, 0, 0.25], ["Hf", "8j", 0.1317, 0.3214, 0], ["F", "4d", 0.5, 0, 0], ["F", "8j", 0.1312, 0.718, 0], ["F", "16k", 0.1021, 0.1887, 0.1304], ["F", "16k", 0.2421, 0.0805, 0.374]], "relaxed_in": "r²SCAN", "starting_structure": "a calculated one from the Alexandria database"}, "values": {"magnetic_order": "ferromagnetic", "kind_of_order_is_decided_in_this_method": false, "net_moment_μB_per_formula_unit": 1.0, "magnetisation_T": 0.052, "site_moments_μB": {"F1": 0.06, "F2": 0.08, "F3": 0.13, "F4": 0.07}, "spin_polarisation_at_fermi_level_percent": -100, "whole_band_gap_of_the_insulating_spin_eV": 7.85, "with_spin_orbit": {"net_spin_moment_μB_per_formula_unit": 1.0}, "without_it_on_the_same_k_points": {"net_spin_moment_μB_per_formula_unit": 1.0}, "list_of_orders": [{"order": "parallel spins", "energy_meV_per_magnetic_atom": 0}, {"order": "no moments", "energy_meV_per_magnetic_atom": 8.0}]}, "ground_state": {"method": "r²SCAN", "program": "dft", "energy_above_hull_meV_per_atom": 94}, "notes_on_the_results": {"notes": ["By their coarse meshes of k-points, the list's energies can be several meV off.", "The polarisation is averaged over about 0.1 eV, and is negative since it favours the minority spin.", "The magnetic order is undecided, since a rougher run with opposed spins, which are slight within the atomic spheres, ended near or below parallel spins and wasn't followed up. The values are for the lowest of the other states.", "No state is clearly lower than this one, of those found from seven collinear starts. The list's distances and energies, per magnetic atom, are from rougher runs with fewer k-points, on the structure relaxed from parallel spins. With the two compared states relaxed and with the full k-points, the best other state lies 7.7 meV per magnetic atom higher. One rougher run, whose opposed spins are slight within the atomic spheres, ended 0.9 meV per magnetic atom above parallel spins, and isn't counted among the other states. So parallel spins may lead by less or not at all. The atoms that count as magnetic here are 10/11 of the F.", "The ground state's Fermi level lies about 0.1 eV below a gap of about 7.5 eV, with 2 holes between them for every 28 atoms. It is a half-metal, with its gap in the majority spin. The crystal's carriers and moments are those of holes in its anions' p bands. A functional without exact exchange spreads such holes too far, and so can a hybrid on the same symmetric structure. A real crystal would probably trap them, on single anions or in bonds between two, and not be a magnetic metal."]}}